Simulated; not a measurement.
{"material": "amorphous Hf₅₆Zr₃₀La₉Si₅ oxide", "family": "amorphous high-κ oxides", "design": {"base": "Hf", "second": "La", "second_percent": 9, "third": "Zr", "third_percent": 30, "fourth": "Si", "fourth_percent": 5, "nitrogen": 0}, "nominal_atomic_percent": {"Hf": 18.95, "La": 3.05, "O": 66.16, "Si": 1.69, "Zr": 10.15}, "method": "One cell of this glass, which learned potentials quenched from the melt and DFT then relaxed. One cell's values scatter about the glass's. Springs kept the hot anions from pairing. So fast a quench leaves more disorder than a real glass has, and the composition may really crystallise or unmix. VASP then calculated the cells in r²SCAN+rVV10 at one k-point, without spin. A cell counts as relaxed if no force is over 0.15 eV/Å. A learned potential proposes how the ions follow a strain or a field, and directions in which it slides are pinned. That can leave one cell's modulus a fifth too high. The moduli are Voigt's averages, an upper bound. Neighbours are counted within 1.32 times the cation's usual distance to its three nearest anions, and their means are over the cations. The mean bond length averages each kind of bond's median. The formation energy is from the elements' crystals and molecules, whose runs had their own cutoff and k-meshes, with no correction. The electrons' responses are plain r²SCAN's. The spectrum is of independent electrons on a finer mesh, with the empty bands raised by HSE06's shift. Tauc's line is fitted where α is 30,000 to 200,000 per cm, and no gap is given where it ends well below the cells' lowest transitions. The index is at 633 nm, from ε∞ in a finite field, with that spectrum's dispersion.", "check_against_measurements": {"summary": "Against measurements on dense films and bulk glasses of oxides and oxynitrides, this method's mean error, and its root-mean-square error in a change, were: density 1% low and 5% (45 cases); Young's modulus 18% low and 21% (29 cases); index 1% high and 3% (34 cases); dielectric constant κ 3% low and 37% (76 cases); Tauc gap 13% low and 23% (31 cases, and 1 with no value). Over amorphous materials of all sorts, they were 1% high and 2% for 50 bond lengths, and 1% high and 13% for 53 coordination numbers. No formation energy or thermal conductivity was compared.", "properties": {"density": {"bar": "met", "least_change_taken_as_resolved": "12%"}, "Young's modulus": {"bar": "missed, with an error in a change of 21% (23% among films), against a bar of 11% and 64% for predicting no change", "least_change_taken_as_resolved": "26%"}, "refractive index": {"bar": "missed, with an error in a change of 4.1% among films, against a bar of 3.5% and 19% for predicting no change", "least_change_taken_as_resolved": "7%"}, "dielectric constant κ": {"bar": "missed, with an error in a change of 37% (45% among films), against a bar of 15% and 90% for predicting no change", "least_change_taken_as_resolved": "57%"}, "Tauc gap": {"bar": "missed, with an error in a change of 23%, against a bar of 9% and 39% for predicting no change", "least_change_taken_as_resolved": "26%"}, "mean bond length": {"bar": "missed, with an error in a change of 2.7% among films, against a bar of 2% and 22% for predicting no change", "least_change_taken_as_resolved": "4%"}, "mean coordination number": {"bar": "missed, with an error in a change of 13% (15% among films), against a bar of 10% and 69% for predicting no change", "least_change_taken_as_resolved": "17%"}}}, "known_limit": "In the comparison with measurements, five of nine films with much La or Zr had a calculated κ of 1.6 to 1.8 times the measured one, though two of LaLuO₃ had a third too little. So a rise in κ that comes from adding either may not be real.", "atoms_in_the_cell": {"Hf": 19, "La": 2, "O": 65, "Si": 2, "Zr": 10}, "density_g_per_cm3": 7.482, "youngs_modulus_gpa": 126.594, "mean_coordination": 6.212, "mean_bond_length_angstrom": 2.118, "formation_energy_ev_per_atom": -3.65, "static_dielectric_constant": 19.395, "refractive_index": 2.069, "tauc_gap_ev": 5.47, "bulk_modulus_gpa": 109.13, "shear_modulus_gpa": 48.442, "electronic_dielectric_constant": 4.154, "hse06_gap_between_levels_at_gamma_ev": 5.45, "failures": [], "structure_from_the_learned_potential": {"cubic_cell_side_angstrom": 10.825, "positions_angstrom": {"Hf": [[2.836, 0.508, 2.1], [8.967, 5.11, 7.271], [9.623, 3.94, 10.542], [6.842, 9.914, 5.437], [6.238, 3.655, 9.319], [7.797, 9.406, 2.344], [1.229, 7.753, 6.94], [3.041, 10.719, 5.543], [4.231, 8.667, 0.43], [1.342, 5.445, 9.933], [8.192, 1.547, 7.775], [3.381, 5.236, 7.425], [0.967, 8.965, 2.99], [5.535, 0.97, 10.797], [5.902, 1.554, 3.516], [9.229, 0.713, 10.766], [0.19, 2.294, 2.779], [7.172, 6.588, 10.795], [5.075, 1.914, 6.971]], "La": [[0.904, 2.723, 7.191], [4.884, 8.719, 8.053]], "O": [[9.24, 2.305, 9.402], [7.116, 3.026, 2.861], [0.572, 8.087, 4.933], [2.561, 5.097, 3.513], [4.598, 2.827, 10.362], [2.344, 3.984, 8.699], [8.122, 7.466, 1.5], [3.332, 0.66, 0.0], [3.31, 1.271, 3.933], [7.742, 6.136, 5.98], [0.416, 9.074, 8.399], [7.08, 2.727, 0.257], [4.375, 0.053, 7.134], [4.971, 6.422, 7.545], [6.915, 0.908, 6.37], [9.3, 9.937, 5.669], [5.274, 6.363, 3.657], [7.638, 10.799, 0.843], [8.411, 4.782, 1.255], [7.735, 5.055, 9.536], [5.963, 4.969, 1.009], [2.868, 9.414, 3.802], [10.741, 4.371, 2.632], [3.094, 2.144, 6.38], [7.643, 3.52, 7.534], [9.712, 8.904, 3.029], [5.382, 7.266, 10.358], [6.303, 1.652, 8.824], [4.49, 3.465, 2.785], [0.821, 7.185, 2.156], [2.856, 5.04, 0.362], [5.31, 8.176, 5.597], [1.997, 2.277, 1.624], [9.852, 1.393, 6.711], [9.884, 1.361, 4.144], [9.877, 7.248, 6.993], [8.251, 7.741, 9.577], [3.735, 7.394, 1.949], [5.436, 9.967, 10.144], [9.773, 2.239, 1.16], [2.135, 6.625, 8.488], [4.863, 3.745, 7.908], [8.643, 10.721, 8.918], [1.523, 1.246, 9.131], [10.682, 10.269, 0.1], [3.063, 8.83, 9.614], [5.362, 2.573, 5.135], [5.742, 9.026, 2.006], [1.764, 5.784, 6.17], [10.2, 4.356, 5.99], [4.213, 4.842, 5.629], [7.382, 0.141, 3.64], [9.696, 6.199, 4.022], [1.015, 0.218, 5.666], [0.91, 0.229, 2.733], [10.429, 5.919, 0.057], [7.431, 8.394, 4.168], [0.734, 3.575, 10.604], [7.353, 8.93, 7.146], [2.336, 9.512, 1.199], [2.754, 8.92, 6.585], [4.994, 0.838, 1.892], [1.245, 3.127, 4.576], [10.403, 4.716, 8.658], [5.091, 10.443, 4.569]], "Si": [[10.24, 0.448, 5.411], [7.074, 3.834, 1.499]], "Zr": [[3.954, 5.322, 2.058], [9.253, 7.844, 5.027], [9.88, 6.349, 1.983], [9.055, 8.843, 8.257], [3.377, 3.324, 4.443], [0.656, 5.113, 4.444], [2.547, 2.595, 10.432], [5.786, 6.198, 5.605], [1.568, 10.163, 9.883], [4.694, 8.357, 3.582]]}}, "structure_relaxed_by_dft": {"cubic_cell_side_angstrom": 10.801, "positions_angstrom": {"Hf": [[2.844, 0.501, 2.086], [8.951, 5.128, 7.281], [9.6, 3.929, 10.535], [6.824, 9.903, 5.432], [6.216, 3.676, 9.323], [7.77, 9.402, 2.335], [1.228, 7.729, 6.918], [3.04, 10.69, 5.529], [4.221, 8.626, 0.427], [1.329, 5.439, 9.913], [8.172, 1.574, 7.752], [3.383, 5.228, 7.42], [0.956, 8.954, 2.997], [5.557, 0.951, 10.769], [5.844, 1.553, 3.523], [9.2, 0.724, 10.721], [0.193, 2.298, 2.766], [7.162, 6.572, 10.782], [5.06, 1.916, 6.974]], "La": [[0.88, 2.716, 7.211], [4.883, 8.681, 8.039]], "O": [[9.269, 2.31, 9.351], [7.09, 2.999, 2.852], [0.556, 8.065, 4.929], [2.55, 5.069, 3.502], [4.61, 2.818, 10.376], [2.343, 3.977, 8.689], [8.087, 7.466, 1.501], [3.32, 0.656, 10.794], [3.348, 1.265, 3.916], [7.758, 6.156, 5.952], [0.427, 9.065, 8.366], [7.119, 2.725, 0.238], [4.394, 0.032, 7.105], [4.997, 6.383, 7.537], [6.893, 0.914, 6.357], [9.264, 9.914, 5.633], [5.276, 6.328, 3.64], [7.595, 10.796, 0.824], [8.385, 4.796, 1.267], [7.749, 5.059, 9.515], [5.942, 4.929, 0.972], [2.862, 9.404, 3.777], [10.717, 4.374, 2.621], [3.074, 2.121, 6.374], [7.615, 3.539, 7.527], [9.683, 8.872, 3.007], [5.36, 7.223, 10.329], [6.291, 1.667, 8.811], [4.486, 3.439, 2.796], [0.84, 7.172, 2.162], [2.86, 5.002, 0.359], [5.304, 8.136, 5.587], [2.009, 2.282, 1.636], [9.82, 1.392, 6.675], [9.846, 1.351, 4.103], [9.861, 7.224, 7.005], [8.231, 7.735, 9.568], [3.72, 7.369, 1.953], [5.422, 9.93, 10.107], [9.752, 2.238, 1.146], [2.149, 6.617, 8.47], [4.833, 3.736, 7.915], [8.584, 10.715, 8.891], [1.508, 1.26, 9.126], [10.625, 10.226, 0.092], [3.06, 8.821, 9.583], [5.342, 2.584, 5.149], [5.723, 9.002, 1.983], [1.752, 5.764, 6.158], [10.156, 4.347, 5.986], [4.189, 4.836, 5.621], [7.344, 0.14, 3.632], [9.666, 6.19, 4.011], [1.006, 0.197, 5.628], [0.914, 0.239, 2.721], [10.396, 5.913, 0.06], [7.392, 8.38, 4.143], [0.736, 3.579, 10.596], [7.37, 8.883, 7.11], [2.321, 9.484, 1.182], [2.764, 8.88, 6.541], [4.988, 0.821, 1.876], [1.226, 3.102, 4.562], [10.409, 4.72, 8.639], [5.069, 10.398, 4.549]], "Si": [[10.208, 0.447, 5.377], [7.071, 3.816, 1.498]], "Zr": [[3.952, 5.3, 2.057], [9.199, 7.813, 5.035], [9.857, 6.369, 1.984], [9.056, 8.84, 8.257], [3.352, 3.316, 4.445], [0.636, 5.1, 4.442], [2.557, 2.615, 10.427], [5.79, 6.168, 5.588], [1.571, 10.151, 9.876], [4.689, 8.333, 3.574]]}}, "run_times": ["melt and quench on the learned potential PET-MAD-S 1.6 (with VASP's single points, to correct its pressure), 6 runs (98 to 103 atoms): 4,898 to 7,955 s each on 4 vCPUs (Intel Xeon).", "r²SCAN+rVV10 relaxation in VASP, 6 runs (98 to 103 atoms): 522 to 1,287 s each on 16 vCPUs (AMD EPYC, Intel Xeon).", "r²SCAN response to a field in VASP, 4 runs (98 to 103 atoms): 1,494 to 4,942 s each on 16 vCPUs (AMD EPYC, Intel Xeon).", "r²SCAN+rVV10 force constants in VASP, 4 runs (98 to 103 atoms): 686 to 1,249 s each on 16 vCPUs (AMD EPYC, Intel Xeon).", "r²SCAN+rVV10 elastic constants in VASP, 6 runs (98 to 103 atoms): 1,291 to 2,009 s each on 16 vCPUs (AMD EPYC, Intel Xeon).", "HSE06 levels in VASP, 4 runs (98 to 103 atoms): 206 to 618 s each on 16 vCPUs (AMD EPYC, Intel Xeon).", "r²SCAN optical spectrum in VASP, 4 runs (98 to 103 atoms): 649 to 1,143 s each on 16 vCPUs (AMD EPYC, Intel Xeon)."]}